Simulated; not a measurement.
{"material": "amorphous Ta₀.₇Dy₀.₃O₂.₂ on GaN", "family": "amorphous insulators on GaN and silicon carbide", "design": {"channel": "GaN", "host": "Ta", "guest": "Dy", "share": 0.3, "nitrogen": 0}, "what": "one cell of amorphous Ta₀.₇Dy₀.₃O₂.₂", "formula": "Dy9Ta21O66", "method": "Quenched from the melt with the learned potential PET-MAD, which also gave the vibrations, and relaxed with its cell in r²SCAN (our DFT code). The gap with vibrations is from one snapshot, so its difference from the gap at rest is noisy. A gap is at Γ. It passes over one filled level for every 20 anions, and up to as many empty ones that are spread over fewer than ten atoms. The optical permittivity is from r²SCAN in VASP.", "check_against_measurements": {"summary": "Barriers for holes were compared with 18 photoemission values from three groups, mostly of simple oxides on GaN. A change of insulator within one group's values was 0.63 eV off, against 1.03 eV for predicting no change, but among the metal oxides alone it was hardly better than predicting no change. Barriers for electrons failed the same check (1.6 eV off, no better than no change), and oxynitrides, the interface's own dipole and the other properties are unchecked.", "properties": {"barrier for holes": {"bar": "missed, with an error in a change of 0.63 eV, where 0.5 was allowed and predicting no change gives 1.03", "least_change_taken_as_resolved": "0.65 eV"}}, "failed": {"barrier for electrons": "an error in a change of 1.63 eV, against a bar of 0.50 and 1.60 for predicting no change"}}, "caveats": ["The learned potential treated Dy as Y. DFT has Dy with its 4f shell in the core, so the edges leave out any 4f levels.", "The hybrid's gaps of these glasses can miss those of real films by about 2 eV either way. Silica's is 9.9 eV against a measured 8.9 (Afanas'ev and Stesmans, 2000), and MgO's barriers on GaN are 2.3 eV for holes and 0.1 for electrons, against a measured 1.2 and 2.8 (Supardan and colleagues, 2019)."], "caution": "Some of these results are doubtful; see the notes after them.", "quench_ps": 13.8, "partly_crystallised": false, "density_g_cm3": 7.542, "optical_permittivity_zz": 3.942, "gap_ev": {"r2scan": 4.151, "hse06": 5.239, "dielectric_dependent_pbe0": 6.043, "dielectric_dependent_pbe0_with_vibrations": 5.986}, "cations": {"Dy": {"anions_around": 6.778, "median_bond_angstrom": 2.325}, "Ta": {"anions_around": 5.667, "median_bond_angstrom": 1.962}}, "largest_force_left_ev_angstrom": 0.046, "structure_from_learned_potential": {"lattice_angstrom": [[11.201, 0.0, 0.0], [0.0, 11.201, 0.0], [0.0, 0.0, 11.201]], "sites_fractional": [["O", 0.5876, 0.9181, 0.7075], ["O", 0.4489, 0.0131, 0.8558], ["Dy", 0.0703, 0.5476, 0.2231], ["Dy", 0.7881, 0.5133, 0.3764], ["O", 0.2886, 0.4816, 0.7888], ["O", 0.6819, 0.9643, 0.9433], ["O", 0.0966, 0.1824, 0.9853], ["O", 0.8763, 0.7885, 0.5217], ["Ta", 0.7094, 0.2843, 0.9358], ["Dy", 0.4342, 0.1416, 0.5005], ["O", 0.4551, 0.4638, 0.9741], ["Ta", 0.9731, 0.0668, 0.2711], ["O", 0.016, 0.1677, 0.4276], ["Dy", 0.9781, 0.2022, 0.8232], ["O", 0.9447, 0.6283, 0.7153], ["O", 0.7718, 0.4933, 0.5801], ["Ta", 0.8702, 0.1334, 0.5291], ["O", 0.4945, 0.3136, 0.1847], ["O", 0.3254, 0.6513, 0.5152], ["O", 0.5179, 0.4912, 0.4906], ["Ta", 0.8492, 0.4853, 0.7292], ["O", 0.1352, 0.1144, 0.2415], ["O", 0.6382, 0.9934, 0.1889], ["Ta", 0.3382, 0.6929, 0.3493], ["Ta", 0.2735, 0.3289, 0.7298], ["O", 0.405, 0.2994, 0.6395], ["Dy", 0.1606, 0.0054, 0.6283], ["O", 0.371, 0.9671, 0.5947], ["O", 0.3654, 0.5411, 0.2877], ["O", 0.7704, 0.1483, 0.8269], ["O", 0.513, 0.525, 0.7131], ["O", 0.501, 0.7321, 0.4173], ["Dy", 0.6583, 0.1747, 0.2695], ["Ta", 0.0241, 0.772, 0.4339], ["Ta", 0.4369, 0.5884, 0.8595], ["O", 0.511, 0.0293, 0.3621], ["O", 0.7606, 0.0172, 0.5838], ["Ta", 0.4873, 0.4138, 0.3298], ["O", 0.2473, 0.3984, 0.1043], ["O", 0.3996, 0.8206, 0.2508], ["Ta", 0.3827, 0.3255, 0.0478], ["Ta", 0.1294, 0.2551, 0.134], ["Ta", 0.18, 0.7776, 0.9764], ["Ta", 0.4093, 0.8955, 0.7357], ["O", 0.2142, 0.9226, 0.0376], ["O", 0.5699, 0.2837, 0.4172], ["O", 0.8604, 0.5318, 0.1818], ["O", 0.8083, 0.8339, 0.7493], ["O", 0.822, 0.7686, 0.0066], ["O", 0.9787, 0.0887, 0.6546], ["O", 0.705, 0.4223, 0.0432], ["O", 0.2375, 0.1224, 0.4924], ["O", 0.887, 0.9851, 0.1385], ["O", 0.3399, 0.2709, 0.8884], ["Ta", 0.5585, 0.877, 0.3034], ["Dy", 0.2657, 0.0811, 0.9277], ["O", 0.638, 0.7083, 0.6002], ["O", 0.7943, 0.3376, 0.2925], ["Ta", 0.7332, 0.8494, 0.5845], ["O", 0.8099, 0.5793, 0.8805], ["O", 0.5647, 0.6649, 0.9262], ["O", 0.8211, 0.0906, 0.3598], ["O", 0.6781, 0.8655, 0.4215], ["O", 0.4194, 0.726, 0.7195], ["O", 0.9663, 0.3726, 0.7339], ["O", 0.3385, 0.3067, 0.3922], ["O", 0.7902, 0.2651, 0.5664], ["O", 0.1705, 0.3538, 0.5812], ["O", 0.5737, 0.1546, 0.6642], ["O", 0.9541, 0.2124, 0.1769], ["O", 0.0423, 0.7945, 0.8771], ["O", 0.2471, 0.9193, 0.7913], ["O", 0.1218, 0.6818, 0.094], ["O", 0.1184, 0.3593, 0.3028], ["O", 0.6123, 0.5115, 0.2769], ["Ta", 0.7464, 0.9095, 0.0819], ["Ta", 0.8554, 0.36, 0.1319], ["O", 0.6565, 0.7816, 0.1754], ["O", 0.8809, 0.307, 0.9562], ["O", 0.1801, 0.1751, 0.7582], ["Ta", 0.6162, 0.0687, 0.802], ["O", 0.1691, 0.7105, 0.3379], ["Ta", 0.1767, 0.2724, 0.4376], ["Ta", 0.8905, 0.7297, 0.8428], ["O", 0.7335, 0.2127, 0.0963], ["Dy", 0.6082, 0.3542, 0.6206], ["O", 0.1171, 0.8294, 0.5542], ["O", 0.7097, 0.3865, 0.7909], ["O", 0.5642, 0.198, 0.9149], ["O", 0.9645, 0.613, 0.3837], ["Dy", 0.6973, 0.6141, 0.0617], ["O", 0.3176, 0.6959, 0.9253], ["O", 0.0254, 0.3997, 0.1], ["O", 0.0031, 0.9072, 0.3374], ["Ta", 0.4869, 0.636, 0.5761], ["O", 0.3002, 0.1808, 0.0983]]}, "structure_after_r2scan": {"lattice_angstrom": [[11.278, -0.107, 0.09], [-0.107, 11.193, 0.042], [0.09, 0.042, 11.023]], "sites_fractional": [["O", 0.583, 0.9098, 0.7061], ["O", 0.451, 0.0093, 0.8566], ["Dy", 0.0637, 0.5537, 0.2206], ["Dy", 0.782, 0.5153, 0.3746], ["O", 0.2876, 0.4787, 0.7902], ["O", 0.6881, 0.9658, 0.9397], ["O", 0.0989, 0.1847, 0.9855], ["O", 0.8773, 0.8034, 0.5188], ["Ta", 0.7121, 0.2792, 0.9349], ["Dy", 0.4291, 0.1433, 0.4998], ["O", 0.4588, 0.4666, 0.9758], ["Ta", 0.9731, 0.0713, 0.2763], ["O", 0.0098, 0.1723, 0.4321], ["Dy", 0.9822, 0.2027, 0.8227], ["O", 0.9465, 0.6314, 0.7123], ["O", 0.7764, 0.4918, 0.5792], ["Ta", 0.8659, 0.1311, 0.5378], ["O", 0.4965, 0.3126, 0.1814], ["O", 0.3269, 0.6217, 0.5129], ["O", 0.5359, 0.4935, 0.4839], ["Ta", 0.8531, 0.4856, 0.7294], ["O", 0.1365, 0.1303, 0.2536], ["O", 0.6316, 0.9945, 0.1842], ["Ta", 0.3367, 0.685, 0.3504], ["Ta", 0.2744, 0.3285, 0.727], ["O", 0.406, 0.3052, 0.6339], ["Dy", 0.1592, 0.0013, 0.6331], ["O", 0.3669, 0.9705, 0.6004], ["O", 0.3723, 0.5384, 0.282], ["O", 0.7728, 0.151, 0.8195], ["O", 0.5121, 0.522, 0.7158], ["O", 0.4857, 0.7476, 0.4316], ["Dy", 0.6618, 0.1705, 0.276], ["Ta", 0.0259, 0.7747, 0.4347], ["Ta", 0.4359, 0.5926, 0.8625], ["O", 0.5086, 0.0295, 0.3633], ["O", 0.7522, 0.0188, 0.6028], ["Ta", 0.4905, 0.4127, 0.3245], ["O", 0.2491, 0.4001, 0.0964], ["O", 0.4033, 0.8108, 0.2444], ["Ta", 0.3845, 0.3247, 0.0452], ["Ta", 0.13, 0.2623, 0.1334], ["Ta", 0.1788, 0.7863, 0.9699], ["Ta", 0.4074, 0.8923, 0.7384], ["O", 0.2099, 0.9258, 0.0448], ["O", 0.5685, 0.2831, 0.4161], ["O", 0.861, 0.5333, 0.18], ["O", 0.8042, 0.8309, 0.7501], ["O", 0.8196, 0.7697, 0.0078], ["O", 0.9789, 0.0846, 0.6576], ["O", 0.7111, 0.4202, 0.0415], ["O", 0.2334, 0.1174, 0.4903], ["O", 0.8838, 0.9856, 0.1464], ["O", 0.3467, 0.2686, 0.8844], ["Ta", 0.5537, 0.8773, 0.3031], ["Dy", 0.2681, 0.0814, 0.93], ["O", 0.6402, 0.702, 0.5978], ["O", 0.7944, 0.3383, 0.2949], ["Ta", 0.7294, 0.8476, 0.5843], ["O", 0.8126, 0.5788, 0.8826], ["O", 0.5646, 0.6702, 0.9243], ["O", 0.8208, 0.0847, 0.3678], ["O", 0.6743, 0.8697, 0.4227], ["O", 0.4157, 0.7224, 0.7157], ["O", 0.9692, 0.374, 0.733], ["O", 0.3394, 0.3057, 0.3866], ["O", 0.7868, 0.2627, 0.5701], ["O", 0.1719, 0.3463, 0.5784], ["O", 0.5683, 0.1539, 0.6612], ["O", 0.9547, 0.2142, 0.1781], ["O", 0.0399, 0.8052, 0.8723], ["O", 0.2457, 0.9121, 0.8012], ["O", 0.1124, 0.6858, 0.0843], ["O", 0.119, 0.3663, 0.3019], ["O", 0.6142, 0.5139, 0.2627], ["Ta", 0.7459, 0.9105, 0.083], ["Ta", 0.8563, 0.3614, 0.1302], ["O", 0.6573, 0.7818, 0.1806], ["O", 0.8833, 0.3027, 0.9566], ["O", 0.1838, 0.1695, 0.7587], ["Ta", 0.6209, 0.0647, 0.7942], ["O", 0.1702, 0.7048, 0.3381], ["Ta", 0.1767, 0.2678, 0.4309], ["Ta", 0.8907, 0.7319, 0.8428], ["O", 0.7335, 0.2117, 0.0987], ["Dy", 0.6093, 0.3548, 0.6216], ["O", 0.1194, 0.8231, 0.5587], ["O", 0.7116, 0.3876, 0.792], ["O", 0.5689, 0.1918, 0.9115], ["O", 0.9568, 0.6211, 0.3818], ["Dy", 0.6939, 0.6115, 0.0627], ["O", 0.3173, 0.6991, 0.9283], ["O", 0.0254, 0.404, 0.0962], ["O", 0.0174, 0.9139, 0.3391], ["Ta", 0.487, 0.6295, 0.5766], ["O", 0.2984, 0.1828, 0.1009]]}, "notes_on_the_results": {"known_limit": "Against 12 measured cases on GaN and SiC, ten of this method's conduction edges were within about 0.8 eV, as often high as low. MgO's was about 3 eV too low, and that of an oxide of Al and Ti 1.5 eV too high. So a change in the barrier for electrons between insulators was no better than predicting none. Where our DFT code holds a lanthanide's 4f shell in the core, it uses pslibrary's PAW files with an added f projector. That projector was set by agreement with VASP, so a repeat in VASP isn't wholly independent. "}, "run_times": ["r²SCAN and HSE06 on the channel's crystal in our DFT code (4 atoms): 11 s on 16 vCPUs (Intel Xeon).", "melt, quench and vibrations of the glass with PET-MAD, 6 runs (96 atoms): 2,187 to 2,338 s each on 4 vCPUs (AMD EPYC).", "r²SCAN relaxation of the glass in our DFT code, 6 runs (96 atoms): 128 to 1,449 s each on 16 vCPUs (AMD EPYC, Intel Xeon).", "levels of the glass in our DFT code, once with HSE06 and twice with dielectric-dependent PBE0, 6 runs (96 atoms): 197 to 603 s each on 16 vCPUs (AMD EPYC, Intel Xeon).", "melt and quench of the insulator on the channel with PET-MAD, 10 runs (273 atoms): 605 to 2,286 s each on 16 vCPUs (AMD EPYC, Intel Xeon).", "r²SCAN relaxation of the stack in our DFT code, 10 runs (363 atoms): 354 to 879 s each on 16 vCPUs (AMD EPYC, Intel Xeon)."]}